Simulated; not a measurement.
{"formula": "Rb6AlSb3", "space_group": "P2_1/m", "property": "relaxed structure and formation energy", "method": {"name": "r²SCAN+rVV10", "program": "dft", "known_error": "On compounds with a large volume per atom in our tests, it missed measured formation enthalpies by 0.06 eV per atom and volumes by 1.7% on average. Its competing phases and elements may have used one too. Put on one zero, their energies agreed within 0.13 meV per atom in nine of ten, but about one magnetic run in fifty ended in another state."}, "notes": ["A learned potential took the relaxation's first steps, and DFT finished it. No distortion of lower symmetry was looked for, except any that an order of spins or orbitals brings, so the crystal may be unstable against one.", "The values with spin–orbit coupling rest on a further run, with no atom moved. All the others leave it out.", "The hull is built from a list of measured and predicted phases of these elements, in the same method. Most of those were relaxed by a learned potential and then loosely by DFT, which in a few left the potential's cell as it was.", "A label such as Rb1 counts that element's sites, in the structure's order.", "The formation energy is relative to bcc Rb, fcc Al and rhombohedral Sb.", "Our list of phases has no other structure of this formula, so none was compared.", "Without spin–orbit coupling, a narrow gap in r²SCAN+rVV10 of a compound of Sb, Te, Hg or Tl can be too wide as well as too narrow."], "structure": {"cell": {"a": 10.561, "b": 6.207, "c": 12.325, "beta": 100.74}, "sites": [["Rb", "2e", 0.0408, 0.25, 0.0765], ["Rb", "2e", 0.0518, 0.25, 0.4517], ["Rb", "2e", 0.3669, 0.25, 0.9799], ["Rb", "2e", 0.3802, 0.25, 0.328], ["Rb", "2e", 0.4049, 0.25, 0.6334], ["Rb", "2e", 0.7467, 0.25, 0.216], ["Al", "2e", 0.8232, 0.25, 0.7196], ["Sb", "2e", 0.0737, 0.25, 0.7711], ["Sb", "2e", 0.6796, 0.25, 0.8765], ["Sb", "2e", 0.7114, 0.25, 0.5117]], "relaxed_in": "r²SCAN+rVV10", "before_relaxation": {"source": "a measured one from the Crystallography Open Database", "space_group": "P2_1/m", "cell": {"a": 10.624, "b": 6.26, "c": 12.377, "beta": 100.7}, "sites": [["Rb", "2e", 0.0403, 0.25, 0.0759], ["Rb", "2e", 0.0535, 0.25, 0.4535], ["Rb", "2e", 0.3655, 0.25, 0.9793], ["Rb", "2e", 0.381, 0.25, 0.3276], ["Rb", "2e", 0.4054, 0.25, 0.6325], ["Rb", "2e", 0.7512, 0.25, 0.2178], ["Al", "2e", 0.8217, 0.25, 0.7199], ["Sb", "2e", 0.0702, 0.25, 0.7721], ["Sb", "2e", 0.6774, 0.25, 0.8746], ["Sb", "2e", 0.7124, 0.25, 0.5128]]}}, "values": {"formation_energy_eV_per_atom": -0.573, "energy_above_hull_meV_per_atom": 0, "cohesive_energy_eV_per_atom": 2.28, "band_gap_eV": 0.73, "gap_is_direct": false, "least_direct_gap_eV": 0.84, "density_g_per_cm3": 3.79, "volume_Å3_per_atom": 39.69, "magnetic_order": "none", "formation_energy_with_spin_orbit_eV_per_atom": -0.574, "band_gap_with_spin_orbit_eV": 0.7, "least_direct_gap_with_spin_orbit_eV": 0.8, "dimensions_of_bonding": 3, "is_polar": false, "nearest_neighbours_Å": {"Al–Sb": 2.6, "Rb–Rb": 3.57, "Rb–Sb": 3.63}, "neighbours": {"Rb1": "6 Rb at 3.65 to 4.61 Å, 6 Sb at 3.84 to 4.25 Å and 3 Al (2 at 4.08 and 1 at 4.57 Å)", "Rb2": "6 Rb (5 at 3.57 to 4.04 and 1 at 4.61 Å), 6 Sb at 3.80 to 4.19 Å and 3 Al (2 at 4.11 and 1 at 4.44 Å)", "Rb3": "4 Sb (1 at 3.64, 2 at 3.65 and 1 at 3.76 Å) and 8 Rb at 3.85 to 4.50 Å", "Rb4": "7 Rb at 3.72 to 4.34 Å, 2 Al at 3.76 Å and 5 Sb (1 at 3.80, 2 at 3.90 and 2 at 3.97 Å)", "Rb5": "5 Sb at 3.68 to 4.16 Å, 7 Rb at 3.72 to 4.36 Å and 1 Al at 4.35 Å", "Rb6": "4 Sb (2 at 3.63, 1 at 3.73 and 1 at 4.11 Å) and 8 Rb at 3.82 to 4.50 Å", "Al": "3 Sb (1 at 2.60, 1 at 2.61 and 1 at 2.67 Å) and 6 Rb (2 at 3.76, 2 at 4.08 and 2 at 4.11 Å)", "Sb1, Sb2 and Sb3": "1 Al at 2.60 to 2.67 Å and 10 Rb at 3.63 to 4.25 Å"}, "lowest_mixture_of_other_formulas": [{"formula": "Rb3AlSb2", "space_group": "Ibam", "share_of_atoms": 0.6, "formation_energy_eV_per_atom": -0.55, "structure_is_from": "OQMD"}, {"formula": "Rb3Sb", "space_group": "Fm-3m", "share_of_atoms": 0.4, "formation_energy_eV_per_atom": -0.517, "structure_is_from": "the Materials Project"}], "energy_above_that_mixture_meV_per_atom": -37}, "measured": ["Measured at an unlisted temperature: a = 10.624 Å, b = 6.260 Å, c = 12.377 Å and β = 100.70° (Blase et al., Zeitschrift für Kristallographie 199, 279, 1992; COD 8104411). The relaxed volume is 1.9% smaller. In the measured cell, the relaxed fractional coordinates put every atom within 0.05 Å of its measured place.", "Measured: volume 40.44 Å³/atom (diffraction)."], "notes_on_the_results": {"notes": ["The relaxed crystal is itself among the listed phases, one from the Materials Project, and the Materials Project or the COD lists a sample in its space group.", "No moments survive from a start with parallel spins.", "The band gap is indirect, from the zone-boundary point k = (0.5, 0, 0) to Γ. The least direct gap lies at Γ. Here k is in the reciprocal axes of the conventional cell."]}, "run_times": {"relaxation_and_ground_state": ["r²SCAN+rVV10 single point, 2 runs (20 atoms): 14 s (18 k-points) and 23 s (12 k-points, spin-polarised) on 4 vCPUs.", "r²SCAN+rVV10 relaxation, 2 runs (20 atoms): 14 s (24 k-points, 7 steps) and 15 s (48 k-points, 2 steps) on 16 vCPUs (AMD EPYC).", "r²SCAN+rVV10 single point with band energies (20 atoms, 32 k-points, bands at 77 k-points): 17 s on 16 vCPUs (AMD EPYC).", "r²SCAN+rVV10 single point with band energies (20 atoms, 32 k-points, bands at 20 k-points): 3 s on one H100 GPU.", "r²SCAN+rVV10+SOC single point with band energies (20 atoms, 18 k-points, bands at 13 k-points): 31 s on 16 vCPUs (AMD EPYC).", "Together these used 23 vCPU-minutes and 3 s of an H100."]}}